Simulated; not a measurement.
{"formula": "Sc2I2Br", "space_group": "C2/m", "property": "electric field gradients and quadrupole couplings", "method": {"name": "r²SCAN+rVV10", "program": "dft", "known_error": "In our tests on 74 crystals, 83 quadrupole couplings of various elements lay typically 10% from the measured ones, and within 25% four times in five, though small ones can be far off."}, "notes": ["The gradients are for atoms at rest. Vzz is the tensor's principal value of largest size. A coupling is the size of eQVzz/h, for the isotope's tabulated quadrupole moment Q (Stone, IAEA, INDC(NDS)-0833, 2021). A site's number counts its element's sites in the structure's order.", "Spin–orbit coupling is left out, which can move the gradients at and beside I. In our tests it moved some heavy elements' by next to nothing, and Bi's in Bi₂Se₃ by over half."], "caution": "Some of these results are doubtful; see the notes after them.", "values": {"sites": {"Sc1": {"Vzz_1e21_V_per_m2": 2.98, "asymmetry": 0.22, "isotope": "45Sc", "quadrupole_coupling_size_MHz": 15.8, "highest_NQR_line_MHz": 3.38}, "Sc2": {"Vzz_1e21_V_per_m2": -0.81, "asymmetry": 0.93, "isotope": "45Sc", "quadrupole_coupling_size_MHz": 4.3, "highest_NQR_line_MHz": 0.836}, "I1": {"Vzz_1e21_V_per_m2": 14.3, "asymmetry": 0.26, "isotope": "127I", "quadrupole_coupling_size_MHz": 238, "highest_NQR_line_MHz": 70.6}, "I2": {"Vzz_1e21_V_per_m2": -9.32, "asymmetry": 0.47, "isotope": "127I", "quadrupole_coupling_size_MHz": 155, "highest_NQR_line_MHz": 44.7}, "Br": {"Vzz_1e21_V_per_m2": -5.75, "asymmetry": 0.79, "Vzz_axis": "at 56° to its shortest bond (to Sc)", "isotope": "79Br", "quadrupole_coupling_size_MHz": 42.9, "highest_NQR_line_MHz": 23.6}}}, "structure": {"cell": {"a": 17.588, "b": 3.798, "c": 10.221, "beta": 109.08}, "sites": [["Sc", "4i", 0.0677, 0, 0.2382], ["Sc", "4i", 0.4212, 0, 0.0287], ["I", "4i", 0.2038, 0, 0.1435], ["I", "4i", 0.3724, 0, 0.543], ["Br", "4i", 0.0839, 0, 0.7733]], "relaxed_in": "r²SCAN+rVV10", "starting_structure": "a calculated one from the Open Quantum Materials Database"}, "ground_state": {"method": "r²SCAN+rVV10", "program": "dft", "energy_above_hull_meV_per_atom": 1, "magnetic_order": "none"}, "notes_on_the_results": {"notes": ["By Löwdin's projections, Br's p orbital along the axis of Vzz holds 1.83 electrons, and the two across it 1.78 each on average. These counts move charge from anions to cations, so they compare only between sites with like neighbours, and to about 0.03 electron. In our tests an imbalance of under 0.2 electron followed the gradient poorly.", "Where the asymmetry is near 1, Vzz's sign and axis say little.", "The remaining notes are on the crystal's structure and ground state.", "At its size, the gap in r²SCAN+rVV10 is typically 20 to 40% too narrow, by our tests, and can be under half the real one."]}, "run_times": {"this_property": ["r²SCAN+rVV10 single point with electric field gradients (10 atoms, 120 k-points): 22 s on 16 vCPUs (Intel Xeon).", "r²SCAN+rVV10 single point (10 atoms, 120 k-points): 18 s on 16 vCPUs (Intel Xeon).", "Together these used 11 vCPU-minutes."]}}